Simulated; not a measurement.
{"formula": "Ca2MnRh2", "space_group": "Immm", "property": "altermagnetism and spin splitting", "method": {"name": "r²SCAN", "program": "dft", "known_error": "Its classing of a given order agreed with a second analysis for all 137 antiferromagnets in our tests, so it is as sure as the calculated order and structure."}, "notes": ["The remaining notes are on the crystal's structure and ground state.", "r²SCAN can give a metal moments that are too large, or that the real one lacks, and can choose the wrong order."], "values": {"is_altermagnet": false, "largest_spin_moment_within_a_sphere_μB": 3.89}, "structure": {"cell": {"a": 4.083, "b": 5.694, "c": 8.862}, "sites": [["Ca", "4i", 0, 0, 0.2979], ["Mn", "2b", 0, 0.5, 0.5], ["Rh", "4g", 0, 0.2643, 0]], "relaxed_in": "r²SCAN", "starting_structure": "a calculated one from the Alexandria database"}, "ground_state": {"method": "r²SCAN", "program": "dft", "energy_above_hull_meV_per_atom": 0, "magnetic_order": "antiferromagnetic"}, "notes_on_the_results": {"notes": ["In the calculated order, spins are opposed in all of the Mn–Mn pairs at 4.08 Å and in half at 5.65 Å. The real crystal's pattern can be another.", "It isn't an altermagnet, since a translation takes one spin's atoms to the other's, which makes the two spins' bands the same at every k-point. None of the orders that were searched is one."]}}